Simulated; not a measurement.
{"formula": "RbAuPo", "space_group": "Pmma", "property": "orbital make-up of the electronic states", "method": {"name": "r²SCAN+rVV10, with Löwdin's projections of the states", "program": "our DFT code", "known_error": "In our tests on 61 crystals, our DFT code and VASP agreed within 0.05 eV on a centre and 1 point on a share nine times in ten, but another choice of orbitals often changes a share by 10 to 60% of itself, and typically moves a centre by 0.1 eV, or by 0.3 for an early metal's d and 0.7 for a metal's p."}, "notes": ["Our DFT code projects the states on free atoms' orbitals, made orthogonal by Löwdin's method, and our own script averages over energy, so counts and shares are approximate.", "A shell's centre is the mean energy of the middle 80% of its filled states, over all its element's atoms, and its marks are the means around their 10% and 90% points. Its count includes its share of the bonds, so a formally empty shell has one too.", "Energies are from the valence-band top, and states are counted down to −12 eV, or −17 for Rb 4p and Po 6p. A shell may have gaps between its marks, so its centre is a mean and needn't be a level. Weight in a distant band can pull a mark far out, and the centre too.", "The shares of the highest filled and the lowest empty state are means over any states that are degenerate with them. Those within 0.3 eV can differ, since a flatter band nearby can outweigh that state.", "These states are calculated without spin–orbit coupling, which would split Au 5d, Po 6p and Rb 4p, and could mix or swap the make-up of the band edges.", "The remaining notes are on the crystal's structure and ground state.", "Nearly all the compounds of Po from which the hull is built are copies of like elements' compounds, so a missing competing phase is likelier than usual.", "The ground state's two gaps alone don't show whether spin–orbit coupling has inverted the bands.", "Without spin–orbit coupling, the gap in r²SCAN+rVV10 of a compound of Pb, Bi or Po can be far wider than the real one, as it is in PbTe and Bi₂Te₃.", "With spin–orbit coupling a gap in r²SCAN+rVV10 is usually too narrow, unless the bands are inverted, so it needn't be nearer the real one than the gap without."], "caution": "Some of these results are doubtful; see the notes after them.", "values": {"filled_shells": {"Rb 4p": {"electrons_per_atom": 6.0, "centre_eV": -11.71, "lower_mark_eV": -11.8, "upper_mark_eV": -11.6}, "Au 5d": {"electrons_per_atom": 9.7, "centre_eV": -3.97, "lower_mark_eV": -5.1, "upper_mark_eV": -2.8}, "Po 6p": {"electrons_per_atom": 4.7, "centre_eV": -2.11, "lower_mark_eV": -5.0, "upper_mark_eV": -0.8}}, "shares_within_0.3_eV_of_the_valence_band_top_percent": {"Po 6p": 55, "Au 5d": 31, "the rest": 13}, "shares_within_0.3_eV_of_the_conduction_band_bottom_percent": {"Po 6p": 10, "Au 5d": 1, "the rest": 89}, "shares_of_the_highest_filled_state_percent": {"Au 5d": 42, "Po 6p": 40, "the rest": 18}, "shares_of_the_lowest_empty_state_percent": {"Po 6p": 3, "Au 5d": 2, "the rest": 95}}, "structure": {"cell": {"a": 5.766, "b": 5.204, "c": 7.409}, "sites": [["Rb", "2e", 0.25, 0, 0.2744], ["Au", "2b", 0, 0.5, 0], ["Po", "2f", 0.25, 0.5, 0.688]], "relaxed_in": "r²SCAN+rVV10", "starting_structure": "a calculated one, made by putting other elements into a structure from the Materials Project or the Crystallography Open Database, with its cell estimated from like compounds, by learned potentials and a fit to DFT's volumes"}, "ground_state": {"method": "r²SCAN+rVV10", "program": "our DFT code", "energy_above_hull_meV_per_atom": 0, "magnetic_order": "none"}, "notes_on_the_results": {"notes": ["The highest energy at which Rb 4p holds most of the states is −11.53 eV, and the next band begins 5.20 eV above that.", "The rest of the states lies in shells that aren't named, such as most elements' outer s, or in no orbital, as between the atoms. At the conduction-band bottom it is so large that the named shells are a poor description. Most metals' empty p shells aren't projected on, so their neighbours' counts and shares take in part of that weight."]}, "run_times": {"this_property": ["Our DFT code, r²SCAN+rVV10 single point with density of states (6 atoms, 100 k-points, 880-point k-mesh for the density of states): 31 s on 16 vCPUs (Intel Xeon)."]}}